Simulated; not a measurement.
{"formula": "MnAu8", "space_group": "I4/mmm", "property": "magnetocrystalline anisotropy and orbital moments", "method": {"name": "r²SCAN with spin–orbit coupling, in the projected form, by second variation, summed by tetrahedra", "program": "dft", "known_error": "On 20 ferromagnetic metals in our tests, given their measured structures and orders, it had the measured easy direction for 16 and the anisotropy constant within a factor of two for 10, but another order can reverse its sign. r²SCAN has no unique form for spins that can tilt. On 60 random magnets with small cells, in the DFT code but with smearing, older PAW data and coarser k-meshes, the spin–orbit part in its multicollinear form, which we trust less, differed from the projected form's by a median of 21%, and had the other sign for 6. In the projected form, second variation came within 10% of self-consistent runs for 56 of the 58 of those that had both."}, "notes": ["With so heavy an element, second variation can be a third off a self-consistent result.", "The anisotropy is for 0 K, and includes the dipolar energy. We haven't tested the orbital moments against measurements.", "An element's sites are numbered as they come in the structure.", "The remaining notes are on the crystal's structure and ground state.", "r²SCAN can give a metal moments that are too large, or that the real one lacks, and can choose the wrong order."], "structure": {"cell": {"a": 8.718, "c": 4.103}, "sites": [["Mn", "2a", 0, 0, 0], ["Au", "8h", 0.3371, 0.3371, 0], ["Au", "8i", 0.3298, 0, 0]], "relaxed_in": "r²SCAN", "starting_structure": "a calculated one, made by putting other elements into a structure from the Materials Project or the Crystallography Open Database and relaxing it with the learned potential PET-OMat"}, "values": {"anisotropy_constant_MJ_per_m3": 0.31, "anisotropy_energy_meV_per_magnetic_atom": 0.3, "easy_axis": "c", "hard_axis": "[110]", "direction_is_clear_of_the_k_point_error": true, "orbital_moments_μB": {"spins along c": {"Mn": 0.003, "Au1": 0.009, "Au2": 0.007}, "spins along [1 −1 0]": {"Mn": 0.005, "Au1": 0.011, "Au2": 0.005}}}, "ground_state": {"method": "r²SCAN", "program": "dft", "energy_above_hull_meV_per_atom": 11, "magnetic_order": "antiferromagnetic"}, "notes_on_the_results": {"notes": ["In the calculated order, spins are parallel out to 4.10 Å, and opposed in half of the Mn–Mn pairs at 6.50 Å and in none at 8.21 Å. The real crystal's pattern can be another.", "Spin–orbit coupling is added to the collinear state by second variation. In r²SCAN the spin moments within atomic spheres are Mn ±4.36 μB.", "The easiest direction is c. Spins along [1 −1 0] cost 0.297 meV per magnetic atom more, and along [110], the hardest, 0.335. The barrier between the first two is K = 0.305 MJ/m³, to within about 0.025 from the k-points and how they are summed. The order has less symmetry than the crystal, and this is for the domain whose spins are reversed by the shortest step along [1 −1 1] and kept by that along [111].", "In meV per magnetic atom, the energy along [1 −1 0] less that along c is made of +0.241 from spin–orbit coupling in second variation with smearing, −0.023 from removing the smearing and +0.078 from the dipolar fields between the atoms (without a sample's shape). Half the change in each element's spin–orbit energy is Mn +0.020, Au +0.221. That splits what two elements cause together equally between them, and would add up to the first part if second order were exact.", "Orbital moments are means over a site's atoms, projected on orthogonalised (Löwdin) atomic orbitals, in second variation, and positive where parallel to the atom's spin.", "The dipolar part is summed over the spin density of the run without spin–orbit coupling. It leaves out each atom's field on itself, taking an atom to be all the points that lie nearest to it.", "In its projected form, r²SCAN sees the spin density only along the direction that is being tested, so a tilt of the spins away from that direction has no exchange field.", "The finest k-mesh has 4,374 points. The directions' energies are summed on it by tetrahedra, which have no smearing but converge more slowly with the k-mesh. The density, the spin and orbital moments and the elements' shares have a Gaussian smearing of 0.1 eV. The PAW data and the cutoff, of 528 eV, are the defaults of the DFT code."]}, "run_times": {"this_property": ["r²SCAN single point (18 atoms, 162 k-points, spin-polarised): 10 s on 16 vCPUs (Intel Xeon).", "NumPy and SciPy, dipolar sum over the spin density: 3 s on 16 vCPUs (Intel Xeon).", "r²SCAN single point with force-theorem magnetic anisotropy, continued from the converged state, 2 runs (18 atoms, 162 k-points, spin-polarised): 4.4 min (1,296-point k-mesh for the non-self-consistent bands) and 9.5 min (4,374-point k-mesh for the non-self-consistent bands) on 16 vCPUs (Intel Xeon).", "Together these used 3.8 vCPU-hours."]}}